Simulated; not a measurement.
{"formula": "La3MnAl3Sn2", "space_group": "P-62m", "property": "Mössbauer parameters", "of": {"nucleus": "119Sn"}, "method": {"name": "r²SCAN", "program": "dft", "known_error": "In our tests its isomer shifts missed 27 measured ones by 0.12 mm/s on average, and its splittings were typically a quarter off, and too large for tin(II)."}, "notes": ["The parameters are for atoms at rest. Velocities are for the γ ray of 23.87 keV. The splitting has the sign of eQVzz, for the excited level's tabulated quadrupole moment Q of −132 mb (Stone, IAEA, INDC(NDS)-0833, 2021).", "The hyperfine field rests on the calculated magnetic order, leaves out its orbital and dipolar parts, and isn't given as a value. At Sb in Pd₂MnSb it was 15% too large (Phys. Rev. C 13, OSTI 7362589).", "The isomer shift is against CaSnO₃ or SnO₂, from the density at the nucleus by a straight line that is fitted to the measured shifts of 27 sites. How well it ranks similar crystals hasn't been tested.", "Spin–orbit coupling is left out, which can move the gradients at and beside Sn. In our tests it moved some heavy elements' by next to nothing, and Bi's in Bi₂Se₃ by over half.", "The gradients are those of the magnetic state, whose order, uneven filling of the orbitals or slight distortion can give a site a gradient or an asymmetry that the structure's symmetry forbids.", "The remaining notes are on the crystal's structure and ground state.", "r²SCAN can give a metal moments that are too large, or that the real one lacks, and can choose the wrong order."], "structure": {"cell": {"a": 7.556, "c": 4.569}, "sites": [["La", "3f", 0.3968, 0, 0], ["Mn", "1a", 0, 0, 0], ["Al", "3g", 0.7805, 0, 0.5], ["Sn", "2d", "1/3", "2/3", 0.5]], "relaxed_in": "r²SCAN", "starting_structure": "a guess, made by putting other elements into a known structure and scaling its cell"}, "values": {"sites": {"Sn": {"isomer_shift_mm_per_s": 1.92, "quadrupole_splitting_mm_per_s": 1.51, "Vzz_1e21_V_per_m2": -18.2, "asymmetry": 0, "Vzz_axis": "along c", "contact_hyperfine_field_T": null}}}, "ground_state": {"method": "r²SCAN", "program": "dft", "energy_above_hull_meV_per_atom": 61, "magnetic_order": "antiferromagnetic"}, "notes_on_the_results": {"notes": ["At Sn the calculation gives a contact hyperfine field of zero.", "By Löwdin's projections, Sn's valence shell holds 1.29 s and 2.94 p electrons, of which the p orbital along the axis of Vzz holds 1.10 electrons, and the two across it 0.92 each on average. These counts move charge from anions to cations, so they compare only between sites with like neighbours, and to about 0.03 electron. In our tests an imbalance of under 0.2 electron followed the gradient poorly. In a few test crystals an s electron was worth about +3.6 mm/s of shift, and a p electron −0.4."]}, "run_times": {"this_property": ["r²SCAN single point with electric field gradients, 2 runs (18 atoms, spin-polarised): 47 s (294 k-points) and 63 s (567 k-points) on 16 vCPUs (Intel Xeon).", "r²SCAN single point (18 atoms, 294 k-points, spin-polarised): 64 s on 16 vCPUs (Intel Xeon).", "Together these used 46 vCPU-minutes."]}}